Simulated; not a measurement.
{"property": "capture of carriers at a defect's level", "host": "α-quartz SiO₂", "formula": "SiO2", "space_group": "P3_221", "defect": "As on a site of Si next to P on a site of Si", "symbol": "As_Si–P_Si", "level": "(+2/+1)", "series": ["Capture at the levels of As_Si–P_Si in α-quartz SiO₂", "Capture at the (+2/+1) level of As_Si in α-quartz SiO₂, alone and with a neighbouring defect", "Capture at the (+2/+1) level of P_Si in α-quartz SiO₂, alone and with a neighbouring defect"], "method": "Every value is calculated by DFT, and not measured, in our plane-wave PAW DFT code. Each is under its method's name: the screened hybrid HSE06; DD-r²SCAN, which is r²SCAN with a share of 1/ε∞ = 0.417 of unscreened exact exchange; the middle-range hybrid HISS; or plain r²SCAN, whose gap is too narrow. The cell has 144 sites, on r²SCAN's lattice, with one mean-value k-point and smooth cutoffs centred on 510 eV (HSE06 and HISS) and 540 eV (DD-r²SCAN and r²SCAN). Each charge's start came from a search of many sites, shapes and spins in r²SCAN and HSE06, on an earlier build. HSE06 relaxed those starts. To find two states that a downhill path joins, one charge's structure is then given the other charge and relaxed. Each method relaxed both states at those spins, and followed each along the line through the minima, with closed shells kept unpolarised. Lower electronic states were searched for at both minima's structures, and not at the other points. The points take a looser SCF tolerance than the default, which moved a test's energy by under 0.2 meV. Where the carrier leaves its orbital on the defect, the difference of the two curves is extended as a straight line. Levels have Kumagai and Oba's correction (Phys. Rev. B 89, 195205), and count from that method's own band edges. The ions beyond the cell are added, as a second vibration that a point charge displaces, to the relaxation energies, Huang–Rhys factors, light, barriers and cross-sections. Cross-sections follow Alkauskas, Yan and Van de Walle (Phys. Rev. B 90, 075202), on each method's anharmonic curves. All take HSE06's electron–phonon coupling with the bands within 26 meV of the edge, uncorrected for the cell's charge, and a point charge's Sommerfeld factor at HSE06's harmonic mean mass. That analysis is by our own code. There is no spin–orbit coupling, dispersion term, vibrational entropy or narrowing of the gap by vibrations.", "lab_check": {"result": "This kind missed most of the marks that were set before it was compared with measurements. Only its levels passed. The figures are HSE06's, mostly for Si, Ge and GaN, and no gate oxide or silicon nitride was checked.", "levels": "Passed in HSE06 and DD-r²SCAN, and missed in the other two. 55 of 57 were found, and missed by 0.13 eV on average (10% of the gap), and by up to 0.67. DD-r²SCAN's missed by 0.13, HISS's by 0.18 and r²SCAN's by 0.28. Differences within a host missed by 0.14 eV, which is 90% of their mean size, though those over 0.2 eV had the right sign in 93% of pairs. The only three in oxides (Ga₂O₃ and ZnO) were all about 0.4 eV too shallow (34 to 71% of their depth). HSE06's gaps of GaN and AlN are 8% too narrow, and the other hybrids' 5 to 16% too wide. Oxides' gaps may be further off.", "relaxation_energies": "Missed. 20 were too large by 0.17 eV on average (53% of the measured mean), as an offset and not a factor, and the other hybrids' were larger still. In GaN about 0.07 eV of that comes from how the measured ones are defined. Changes within a host were good to 28%, and those over 0.1 eV had the right sign in 96% of pairs. Ten phonon energies were 37% too low, largely as they leave out the ions beyond the cell.", "light": "Missed. All 16 energies were too low, by 0.45 eV on average (17%; DD-r²SCAN's missed by 12% and HISS's by 11%) and by up to 1.3 in ZnO, though changes over 0.2 eV within a host all had the right sign. Ten widths in GaN were within 11% on average, but their order was unreliable.", "cross_sections": "Missed badly. 30 of 44 got a value. The 16 that release under three times their relaxation energy were off by a median factor of 10, and by up to 10⁵. The other 14 were off by a median factor of about 6,000, and by up to 10¹⁰ or more, nearly all too low, as were all 7 at attractive centres.", "barriers": "Missed. The cross-sections' own had a value for only 11, which missed by 0.02 eV on average, or as much as their size. Of the 16 classical barriers on the curves, 8 were under 0.1 eV, and the rest were 0.12 to 2.3 eV. So a high barrier or a small cross-section here doesn't show that the real capture is slow."}, "known_error": "A random sample, of 69 levels of 25 defects, was repeated in HSE06 in a cell about twice as large, at one k-point. In gaps over 2 eV the levels moved by 0.3% of the gap on average, the relaxation energies by 1.5% of their mean and the barriers by 5% of theirs. In narrower gaps those were 1.3%, 7% and 27%, the last mostly in a few cases. Cross-sections typically moved under twofold, but at worst by over 10⁵ (in Ge). By the later, fuller set of those repeats, about one in nine distances between the minima, and one in seven Huang–Rhys factors, moved by 10% or more. Searching 26 crossings in all coordinates changed their barriers by about 20% of their mean, and lowered 5 by over 0.1 eV. In a small cell, VASP's HSE06 repeated 172 sums of the two relaxation energies to 0.3% of their mean in the wider gaps, and to 0.5% in the narrower. In one more it ended in another electronic state, and was 55% higher. A barrier that rests on an extended curve is rough. Searching 61 defects again, with three times the random moves, found a lower state at 7 of their 183 stable charges (4%).", "definitions": "Q is the mass-weighted distance along the straight line from the higher charge's minimum (x = 0) to the lower's (x = 1). A charge's relaxation energy is its energy at the other's structure above its own minimum. Its phonon energy is from the cell's curvature along Q about that minimum, and its Huang–Rhys factor counts the phonons in its relaxation. A barrier on the curves is the least classical energy at which the two states meet, with the carrier at its band's edge. Tunnelling or a crossing off the line can make a real activation energy far lower, and a repulsive centre's field adds to it. Marcus's is (released − λ)²/4λ, for the mean relaxation energy λ, where the two are within twofold. A capture is inverted if it releases more than the final charge's relaxation energy. Light's energies are vertical ones, between the level and that band's edge. They're given where they lie in the gap and both charges keep the carrier on the defect, and don't show that it glows. A width is at half height, for a Gaussian. It takes one vibration along the line for all those in the cell, and so is narrower than they would give wherever soft and stiff ones both take part. A cross-section is for direct capture by many phonons alone, into one final structure, and is the coefficient over √(3kT/m), with the density-of-states mass. It leaves out capture through excited or hydrogen-like states, other vibrations, Auger capture and light, so a real one can be far larger. The carrier is taken to be in its band, though many oxides trap holes by themselves. A host's atom between the sites, with an empty site beside it, has sometimes just swung aside by about 1 Å, with its bonds whole. A small v is a vacancy.", "notes_with_values_in_HSE06_unless_they_name_another_method": ["Some of these results are doubtful; see the notes after them."], "band_gap_eV": {"HSE06": 7.82, "DD-r²SCAN": 10.58, "HISS": 8.97, "r²SCAN": 6.61}, "level_above_valence_band_eV": {"HSE06": 2.92, "DD-r²SCAN": 4.72, "HISS": 3.78, "r²SCAN": 1.89}, "distance_between_the_minima_u½Å": {"HSE06": 4.97, "DD-r²SCAN": 5.25, "HISS": 5.14, "r²SCAN": 4.97}, "longest_move_of_an_atom_Å": {"HSE06": 0.61, "DD-r²SCAN": 0.63, "HISS": 0.61, "r²SCAN": 0.62}, "part_of_each_relaxation_energy_from_ions_beyond_the_cell_eV": 0.33, "states": [{"charge": 2, "net_spin_μB": 0, "structure_in_HSE06": "One P lies on a 4-fold site of Si, with 4 O at 1.51 to 1.58 Å. One As lies on a 4-fold site of Si, with 4 O at 1.65 to 1.72 Å. Those two atoms are 3.12 Å apart.", "relaxation_energy_eV": {"HSE06": 2.72, "DD-r²SCAN": 3.11, "HISS": 3.04, "r²SCAN": 2.46}, "phonon_energy_meV": {"HSE06": 31, "DD-r²SCAN": 31, "HISS": 31, "r²SCAN": 30}, "Huang_Rhys_factor": {"HSE06": 79.0, "DD-r²SCAN": 92.0, "HISS": 89.0, "r²SCAN": 73.0}}, {"charge": 1, "net_spin_μB": 1, "structure_in_HSE06": "One P lies on a 4-fold site of Si, with 4 O at 1.51 to 1.53 Å. One As lies on a 4-fold site of Si, with 4 O at 1.71 to 2.02 Å. Those two atoms are 3.15 Å apart.", "relaxation_energy_eV": {"HSE06": 2.61, "DD-r²SCAN": 3.09, "HISS": 2.96, "r²SCAN": 2.53}, "phonon_energy_meV": {"HSE06": 32, "DD-r²SCAN": 34, "HISS": 33, "r²SCAN": 31}, "Huang_Rhys_factor": {"HSE06": 73.0, "DD-r²SCAN": 85.0, "HISS": 81.0, "r²SCAN": 73.0}}], "electron_capture": {"reaction": "As_Si–P_Si(+2) + e⁻ → As_Si–P_Si(+1)", "centre": "attractive", "energy_released_eV": {"HSE06": 4.9, "DD-r²SCAN": 5.86, "HISS": 5.2, "r²SCAN": 4.72}, "barrier_on_the_curves_eV": {"HSE06": "not found, as the level stops moving", "DD-r²SCAN": "not found, as the level stops moving", "HISS": "not found, as the level stops moving", "r²SCAN": "not found, as the level stops moving"}, "Marcus's_barrier_eV": {"HSE06": 0.47, "DD-r²SCAN": 0.61, "HISS": 0.4, "r²SCAN": 0.49}, "emitted_light_eV": {"HSE06": 2.29, "DD-r²SCAN": 2.77, "HISS": 2.24, "r²SCAN": 2.18}, "its_width_at_0_K_eV": {"HSE06": 0.58, "DD-r²SCAN": 0.58, "HISS": 0.58, "r²SCAN": 0.58}, "absorbed_light_that_frees_the_carrier_eV": {"HSE06": 7.62, "DD-r²SCAN": 8.97, "HISS": 8.23}, "no_cross_section": "The curves give none."}, "hole_capture": {"reaction": "As_Si–P_Si(+1) + h⁺ → As_Si–P_Si(+2)", "centre": "repulsive", "energy_released_eV": {"HSE06": 2.92, "DD-r²SCAN": 4.72, "HISS": 3.78, "r²SCAN": 1.89}, "barrier_on_the_curves_eV": {"HSE06": 0.01, "HISS": 0.07, "r²SCAN": 0.05}, "Marcus's_barrier_eV": {"HSE06": 0.01, "DD-r²SCAN": 0.21, "HISS": 0.05, "r²SCAN": 0.04}, "emitted_light_eV": {"HSE06": 0.2, "DD-r²SCAN": 1.61, "HISS": 0.74}, "its_width_at_0_K_eV": {"DD-r²SCAN": 0.74}, "absorbed_light_that_frees_the_carrier_eV": {"HSE06": 5.53, "DD-r²SCAN": 7.81, "HISS": 6.74, "r²SCAN": 4.42}, "doubts_on_the_cross_section": "The coupling along the line is very weak, as it is where symmetry forbids it, so other vibrations, or a band just past the edge, may carry the capture. A point charge overstates the repulsion of so heavy or weakly screened a carrier.", "direct_multiphonon_cross_section_at_300_K_cm²": {"HSE06": "under 1e-24", "DD-r²SCAN": "under 1e-24", "HISS": "under 1e-24", "r²SCAN": "under 1e-24"}, "in_HSE06": {"coupling_eV_per_u½Å": 0.0039, "coupling_taken_at": "As_Si–P_Si(+2)", "Sommerfeld_factor_at_300_K": 4.2e-10}}, "agreement_between_methods": {"the_level_lies": {"in the gap's lower half": "HSE06, DD-r²SCAN, HISS and r²SCAN"}, "the_electron's_capture_is": {"inverted": "HSE06, DD-r²SCAN, HISS and r²SCAN"}, "the_hole's_capture_is": {"inverted": "HSE06, DD-r²SCAN and HISS", "not inverted": "r²SCAN"}, "range_of_λ_among_the_hybrids_as_percent_of_its_mean": 15}, "atoms_in_HSE06": {"orbital_that_takes_the_carrier": "By Löwdin's projections at x = 0.5 and one k-point, which can make like atoms differ, it has 45% on As1 (mostly s), 17% on O6 (mostly p), 15% on O4 (mostly p) and 5% on O5 (mostly p), and 1% on the half of the atoms that is furthest from the defect.", "bonds_and_near_distances_that_change_most_Å_from_+2_to_+1": ["O4–O6 2.77 → 3.63", "O4–As1 1.720 → 2.025", "O6–As1 1.653 → 1.774", "O4–P1 1.581 → 1.514", "O5–As1 1.653 → 1.711", "O7–As1 1.657 → 1.714", "O5–Si1 1.699 → 1.646"], "columns": "atom | place at x = 0, in Å from the defect's middle | move to x = 1, in Å | moments at x = 0 and 1, in μB | Bader charges likewise", "nearest_atoms": ["P1 | 1.26 -0.11 0.91 | 0.03 0.11 0.14 | 0.00 0.02 | 3.95 3.93", "As1 | -1.26 0.11 -0.91 | 0.16 -0.10 -0.08 | 0.00 0.38 | 3.07 2.40", "O1 | 2.59 -0.37 0.24 | -0.01 0.04 0.04 | 0.00 0.00 | -1.62 -1.63", "O2 | 0.72 -1.39 1.50 | 0.02 0.04 0.02 | 0.00 0.00 | -1.62 -1.63", "O3 | 1.32 0.99 1.95 | 0.27 -0.15 0.34 | 0.00 0.02 | -1.62 -1.63", "O4 | 0.29 0.40 -0.23 | 0.01 0.40 0.46 | 0.00 0.21 | -1.42 -1.41", "O5 | -1.71 1.57 -1.53 | -0.03 -0.08 0.00 | 0.00 0.05 | -1.37 -1.43", "O6 | -1.17 -1.03 -2.10 | -0.25 -0.12 -0.20 | 0.00 0.22 | -1.38 -1.37", "O7 | -2.20 -0.42 0.35 | -0.01 -0.05 -0.13 | 0.00 0.04 | -1.38 -1.44", "Si1 | -2.71 2.16 -2.77 | 0.03 -0.05 0.04 | 0.00 0.01 | 3.35 3.35"]}, "curves_in_HSE06": {"columns": "x | Q in u½Å | the cell's energy in eV above its own minimum, of As_Si–P_Si(+2) | of As_Si–P_Si(+1). Brackets mark a point that the curve leaves out, as one charge's electrons are changing their state there or before it, and a dash one that wasn't obtained.", "points": ["-0.87 | -4.31 | 2.650 | (5.320)", "-0.66 | -3.29 | 1.433 | 4.225", "-0.45 | -2.23 | 0.618 | 3.442", "-0.23 | -1.12 | 0.150 | 2.846", "0.00 | 0.00 | 0.000 | 2.278", "0.17 | 0.83 | 0.077 | 1.789", "0.33 | 1.66 | 0.300 | 1.254", "0.50 | 2.49 | 0.658 | 0.746", "0.67 | 3.31 | 1.136 | 0.341", "0.83 | 4.14 | 1.717 | 0.086", "1.00 | 4.97 | 2.384 | 0.000", "1.21 | 6.03 | 3.324 | 0.138", "1.44 | 7.18 | 4.393 | 0.591", "1.69 | 8.39 | (5.532) | 1.388", "1.95 | 9.71 | (6.841) | 2.587"]}, "host_crystal": {"primitive_cell_Å": ["4.9192 0.0000 0.0000", "-2.4596 4.2602 0.0000", "0.0000 0.0000 5.4160"], "supercell_matrix": [[-2, 1, 0], [-2, -3, 0], [2, 1, 2]], "nearest_image_Å": 13, "means_over_directions_in_r²SCAN": {"optical_permittivity": 2.4, "static_permittivity": 4.5, "mean_longitudinal_optical_phonon_meV": 124}, "masses_of_one_band_and_valley_in_HSE06": {"electron": {"density_of_states": 0.49, "harmonic_mean": 0.49}, "hole": {"density_of_states": 4.2, "harmonic_mean": 3.0}}}, "notes_on_the_results": {"notes_with_values_in_HSE06_unless_they_name_another_method": ["As_Si–P_Si(+1) is never the lowest charge (a negative U), by at least 0.09 eV: +2 and 0 are equal at 2.83 eV from the valence band's edge.", "In the search for starts this pair at +2 lay above its separated parts at every Fermi level, so there it isn't bound, and would last only while they can't move.", "In HSE06, DD-r²SCAN, HISS and r²SCAN the level stops moving along the line before it reaches the conduction band. An excited state, which an extended curve may follow, or other motions could still take it there, so this doesn't show that electrons are captured slowly.", "In HSE06, DD-r²SCAN, HISS and r²SCAN an atom moves by over 0.6 Å, so one straight vibration describes the change only roughly.", "A level that involves a strongly relaxed state can depend on the cell. "]}, "run_times": ["HSE06 relaxation and search for lower electronic states in our DFT code, 3 runs (144 atoms): 17 to 21 s each on one H100.", "HSE06 in our DFT code: both charges' relaxations, the points of both curves, and the searches for lower electronic states (144 atoms): 163 s on one H100.", "HSE06 relaxation of the perfect supercell, and band edges in the primitive cell, in our DFT code (144 atoms): 15 s on one H200.", "HSE06 electron–phonon couplings with the band edges in our DFT code (144 atoms): 166 s on one H100.", "DD-r²SCAN in our DFT code: both charges' relaxations, the points of both curves, and the searches for lower electronic states (144 atoms): 199 s on one H100.", "DD-r²SCAN relaxation of the perfect supercell, and band edges in the primitive cell, in our DFT code (144 atoms): 14 s on one H200.", "HISS in our DFT code: both charges' relaxations, the points of both curves, and the searches for lower electronic states (144 atoms): 207 s on one H100.", "HISS relaxation of the perfect supercell, and band edges in the primitive cell, in our DFT code (144 atoms): 24 s on one H200.", "r²SCAN in our DFT code: both charges' relaxations, the points of both curves, and the searches for lower electronic states (144 atoms): 549 s on 32 vCPUs (Intel Xeon 6975P-C).", "r²SCAN relaxation of the perfect supercell, and band edges in the primitive cell, in our DFT code (144 atoms): 10 s on 32 vCPUs (AMD EPYC)."]}